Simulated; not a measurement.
{"formula": "MgCd2S3", "space_group": "Imm2", "property": "electronic permittivity and Born charges", "method": {"name": "HSE06 perturbation theory, with the ions held, on the structure from r²SCAN", "program": "dft", "known_error": "In our tests of HSE06 on 19 crystals without moments, the electronic permittivity was typically 2% from the measured one, and at worst 35% too low."}, "notes": ["The indices and the reflectance, at normal incidence, hold well below the gap and above the vibrations, and the polarisability is by Clausius and Mossotti's relation. A single permittivity is a mean over directions, and the single index and the reflectance follow from the mean electronic permittivity. The principal indices are listed lowest first, and the birefringence is their spread.", "Tensors have x along a and y in the plane of a and b, and a Born tensor is that of the atom at its site's listed position, with a row for each direction of the field. An element's sites are numbered in the structure's order.", "The structure's stability wasn't tested in HSE06.", "The remaining notes are on the crystal's structure and ground state.", "The gap in r²SCAN is typically 20 to 30% too narrow, by our tests."], "values": {"electronic_permittivity": 4.61, "refractive_index": 2.15, "principal_refractive_indices": [2.145, 2.148, 2.152], "birefringence": 0.007, "reflectance_below_the_gap": 0.133, "electronic_polarisability_Å3_per_formula_unit": 19.1, "electronic_permittivity_tensor": [[4.63, 0, 0], [0, 4.61, 0], [0, 0, 4.6]], "born_charges_e": [{"site": "Mg", "mean": 1.94, "tensor": [[1.88, 0, 0], [0, 1.95, 0], [0, 0, 2.0]]}, {"site": "Cd", "mean": 2.14, "tensor": [[2.17, 0, 0], [0, 2.14, 0.15], [0, -0.18, 2.11]]}, {"site": "S1", "mean": -2.04, "tensor": [[-1.93, 0, 0], [0, -2.11, 0], [0, 0, -2.07]]}, {"site": "S2", "mean": -2.09, "tensor": [[-2.14, 0, 0], [0, -2.05, 0.02], [0, -0.01, -2.07]]}]}, "structure": {"cell": {"a": 4.107, "b": 12.308, "c": 5.796}, "sites": [["Mg", "2a", 0, 0, 0], ["Cd", "4d", 0, 0.3347, 0.0031], ["S", "2b", 0, 0.5, 0.2676], ["S", "4d", 0, 0.162, 0.2444]], "relaxed_in": "r²SCAN", "starting_structure": "a calculated one from the Alexandria database"}, "ground_state": {"method": "r²SCAN", "program": "dft", "energy_above_hull_meV_per_atom": 12, "magnetic_order": "none"}, "run_times": {"this_property": ["HSE06 single point (6 atoms, 36 k-points): 8 s on 16 vCPUs (AMD EPYC).", "HSE06 DFPT permittivity and Born charges with their ground state (6 atoms, 36 k-points, 192-point k-mesh for the field's response in a reduced basis, 12-point k-mesh for the exact exchange in that response): 17 min on 32 vCPUs (Intel Xeon).", "Together these used 9.2 vCPU-hours."]}}